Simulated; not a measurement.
{"formula": "CuIr2O6", "space_group": "P4_2/mnm", "property": "surface energy and work function", "of": {"face": "(1 0 0)", "termination": "2 O (out of 3 O), with O (out of 3 O) at 0.54 Å and CuIr2 at 1.38 Å beneath it as cut"}, "method": {"name": "r²SCAN on a slab", "program": "dft", "known_error": "In our r²SCAN tests on four faces of Fe and Ni, work functions were 0.25 to 1.0 eV too low, and Fe's mean surface energy matched measurement; other magnets' are untested."}, "notes": ["The slab was started in the crystal's magnetic order, and no other was tried at the face.", "The surface stress is rough: in our test on one face of a metal, it went from 0.8 to 1.9 N/m with the mesh and the thickness.", "The moments are sizes, for each element's outermost atoms, however deep those lie. Each is within a sphere whose radius is about 0.4 of its atom's shortest bond, so a change in that bond at the face changes the value by that alone.", "The cut isn't flat, but goes round some atoms.", "The cut breaks 14.5 Cu–O (1.96 to 2.01 Å) and 9.7 Ir–O (1.97 Å) bonds per nm², for the two new faces together.", "The slab is bare and stoichiometric. A learned potential (PET-OMat) chose its cut and starting positions, from which r²SCAN relaxed it. A reconstruction may have been missed, and no other thickness was tried.", "The values leave out spin–orbit coupling.", "The remaining notes are on the crystal's structure and ground state.", "Without a U, r²SCAN can turn an insulating oxide or halide with moments into a metal.", "r²SCAN can give a metal moments that are too large, or that the real one lacks, and can choose the wrong order."], "caution": "Some of these results are doubtful; see the notes after them.", "structure": {"cell": {"a": 4.479, "c": 9.284}, "sites": [["Cu", "2a", 0, 0, 0], ["Ir", "4e", 0, 0, 0.3327], ["O", "4f", 0.3095, 0.3095, 0], ["O", "8j", 0.3028, 0.3028, 0.3314]], "relaxed_in": "r²SCAN", "starting_structure": "a guess, made by putting other elements into another crystal's structure, and relaxing or resizing it with learned potentials", "slab": {"atoms": 108, "thickness_A": 13.5, "surface_cell": {"a": 8.92, "b": 10.29, "gamma": 115.6}}}, "values": {"surface_energy_J_per_m2": 1.86, "work_function_eV": 6.76, "tensile_surface_stress_averaged_over_directions_N_per_m": -1.9, "outer_atoms_move_out_from_slab_middle_A": {"O": {"least": 0.18, "greatest": 0.29}}, "moment_within_spheres_of_topmost_atoms_μB": {"Cu": 0.14}, "their_moment_within_spheres_in_the_crystal_μB": {"Cu": 0.79}}, "ground_state": {"method": "r²SCAN", "program": "dft", "energy_above_hull_meV_per_atom": 0, "magnetic_order": "antiferromagnetic"}, "notes_on_the_results": {"notes": ["Relaxing moves O atoms by up to 1.4 Å, so the values are of a face that has rearranged, and may no longer end as it was cut.", "Another cut of this face gives 1.72 J/m².", "The remaining notes are on the crystal's structure and ground state.", "In its magnetic order, a distortion strains the crystal by up to 0.4% and shifts atoms by up to 0.03 Å, which is averaged out in the structure that is given."]}, "run_times": {"this_property": ["The learned potential PET-OMat, first guess at the structure, which DFT may not use (36 atoms): 11 s on 4 vCPUs (AMD EPYC).", "The learned potential PET-OMat, screening and relaxations of candidate slabs, 5 runs: from 7 s (at most 96 atoms) to 5.8 min (at most 141 atoms, 3 faces) on 16 vCPUs (AMD EPYC), summing to 15 min.", "r²SCAN relaxation in a fixed cell, 5 runs (spin-polarised, cell with vacuum): from 12 min (108 atoms, 20 k-points, 7 steps) to 25 min (72 atoms, 36 k-points, 13 steps) on 16 vCPUs (AMD EPYC), summing to 85 min.", "r²SCAN single point, 8 runs (spin-polarised): from 1.8 min (36 atoms, 630 k-points) to 15 min (108 atoms, 42 k-points, cell with vacuum) on 16 vCPUs (AMD EPYC), summing to 71 min.", "Together these used 46 vCPU-hours.", "These runs were for 5 cuts of its faces together."]}}